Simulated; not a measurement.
{"formula": "Mg3CdTe4", "space_group": "P-43m", "property": "a dopant's or impurity's charge states, levels and formation energy", "of": {"defect": "interstitial Na"}, "series": ["Guests between the atoms in Mg3CdTe4 (P-43m)", "Na between the atoms in different crystals"], "results": {"r²SCAN+rVV10": {"method": {"name": "r²SCAN+rVV10 supercell at one k-point, searched from several starting structures in PBEsol, corrected for its size, and set against HSE06's band edges, with the energies of the states that are stable or nearly so from a larger supercell of 96 atoms", "program": "VASP 6.6.1 for the supercells and the alignment of the band edges, and our DFT code for the host's permittivities, gap in HSE06 and competing phases, with our own scripts for the search, the relaxations and the size correction", "known_error": "As it's run here, against 10 measured levels of interstitials (all in Si or Ge), this method was 0.08 eV off on average, or 7% of the gap (18% at worst), where guessing mid-gap is 27% off. Any that it didn't find in the gap (2) count as at its edge. That passed our mark. The tests of the method as it's run here weren't blind: the calculation, and our rules for which values count, were refined after results on those cases had been seen, though nothing was fitted to them. Formation energies were checked only for 8 interstitial 3d metals in Si, and were 0.43 eV (16%) from measured ones on average, and mostly too low.", "formation_energies": "They are VASP's, all raised by 0.01 eV, which is our DFT code's difference from it on single points at a charge of +1, each with its own elements. That is because VASP's PAW files here are lighter."}, "values": {"host_band_gap_in_HSE06_eV": 2.75, "stable_charges": [1], "further_charges_may_be_stable": true, "transition_levels": [], "formation_energy_with_fermi_level_at_valence_band_top_eV": {"+1": -0.87}, "formation_energy_with_fermi_level_in_mid_gap_eV": 0.5, "growth_for_these_energies": {"favours_the_defect": "most", "chemical_potentials_from_elements_at_0_K_eV": {"Na": -1.2}, "in_equilibrium_with": ["elemental Cd", "solid CdTe from the Materials Project", "solid MgTe from the Materials Project", "solid Na₂Mg₂Te₃ (structure by analogy)"]}}, "bader_charges": {"method": "Bader's partition of r²SCAN+rVV10's density in our DFT code, on VASP's structures and spins, in units of e. They are usually much smaller than formal charges.", "by_the_cell's_charge": {"+1": {"guest": 0.82, "nearest_neighbours": [{"element": "Mg", "count": 3, "mean_charge": 1.6, "in_the_perfect_crystal": 1.6}, {"element": "Cd", "count": 1, "mean_charge": 0.58, "in_the_perfect_crystal": 0.62}, {"element": "Te", "count": 6, "mean_charge": -1.38, "in_the_perfect_crystal": -1.36}]}, "−1": {"guest": 0.82, "nearest_neighbours": [{"element": "Cd", "count": 1, "mean_charge": -0.28, "in_the_perfect_crystal": 0.62}, {"element": "Te", "count": 4, "mean_charge": -1.53, "in_the_perfect_crystal": -1.36}]}}}, "second_code": {"method": "Our DFT code repeated the stable states in r²SCAN+rVV10 as single points on VASP's structures and spins, with its own PAW files and its own energies of the elements. It then searched each for a lower electronic state, with the spin free and the atoms held. The structures, the band edges, any change in a larger supercell and any hydrogen-like estimate are taken from the first calculation, so those aren't checked.", "formation_energy_from_the_elements_in_mid_gap": {"VASP_eV": -0.7, "dft_eV": -0.69, "difference_as_percent": 0.7}, "search_by_charge": {"+1": "It found no state more than 0.05 eV lower.", "−1": "It found no state more than 0.05 eV lower."}}}, "HSE06": {"method": {"name": "HSE06 supercell at one k-point, with the atoms relaxed from where r²SCAN+rVV10 left them after a search in PBEsol, and corrected for its size, with r²SCAN+rVV10's changes of energy in a larger supercell of 96 atoms", "program": "Our DFT code, after the semilocal runs in VASP 6.6.1, with our own scripts for the search, the relaxations and the size correction", "known_error": "As it's run here, against 9 measured levels of interstitials (all in Si or Ge), this method was 0.13 eV off on average, or 12% of the gap (28% at worst), where guessing mid-gap is 26% off. Any that it didn't find in the gap (2) count as at its edge. That missed our pass mark, since it lacked over a fifth of the levels. It gave no value for 1 more. The tests of the method as it's run here weren't blind: the calculation, and our rules for which values count, were refined after results on those cases had been seen, though nothing was fitted to them."}, "values": {"host_band_gap_eV": 2.75, "stable_charges": [1], "further_charges_may_be_stable": true, "transition_levels": []}}, "DD-RSH-CAM": {"method": {"name": "DD-RSH-CAM supercell at one k-point, with the atoms relaxed from where r²SCAN+rVV10 left them after a search in PBEsol, and corrected for its size, with r²SCAN+rVV10's changes of energy in a larger supercell of 96 atoms", "program": "Our DFT code, after the semilocal runs in VASP 6.6.1, with our own scripts for the search, the relaxations and the size correction", "known_error": "As it's run here, against 9 measured levels of interstitials (all in Si or Ge), this method was 0.23 eV off on average, or 20% of the gap (54% at worst), and mostly too high, where guessing mid-gap is 26% off. Any that it didn't find in the gap (2) count as at its edge. That missed our pass mark, since it lacked over a fifth of the levels. It gave no value for 1 more. The tests of the method as it's run here weren't blind: the calculation, and our rules for which values count, were refined after results on those cases had been seen, though nothing was fitted to them."}, "values": {"host_band_gap_eV": 3.36, "stable_charges": [1], "further_charges_may_be_stable": true, "transition_levels": []}}}, "formation_energy_from_the_elements_in_mid_gap": {"about": "The guest comes from its element at 0 K, and any atom that it replaces returns to its own, so no compound limits their chemical potentials. The Fermi level is in the middle of HSE06's gap, and each method has its own lowest charge there. The elements have r²SCAN's structures and magnetic orders in each method, but for weak moments and moves worth under 0.05 eV, and any change that r²SCAN found in a larger supercell is added in each. Unless it's noted otherwise, the r²SCAN and rev-vdW-DF2 values are VASP's, shifted by our DFT code's difference from it on single points in r²SCAN. The HSE06 value comes from the same code and supercells as its levels, with no dispersion forces. The rev-vdW-DF2 value comes from single points in VASP on r²SCAN's structures and spins, at each charge within 0.5 eV of the lowest in r²SCAN. HSE06's and rev-vdW-DF2's formation energies haven't been checked against measurements.", "r²SCAN+rVV10": {"program": "VASP, shifted towards our DFT code", "charge": 1, "energy_eV": -0.69}, "HSE06": {"program": "our DFT code", "charge": 1, "energy_eV": -0.49, "by_charge_with_fermi_level_at_valence_band_top_eV": {"+1": -1.87}}, "rev-vdW-DF2": {"program": "VASP, shifted towards our DFT code", "charge": 1, "energy_eV": -0.5}, "agreement": {"on_the_sign": "they agree", "spread_eV": 0.2, "spread_as_percent_of_the_mean_size": 36}}, "explaining_quantities": {"about": "These are for the first supercell, and the charges that came out stable, except those whose energy is only an estimate. Each functional relaxes from the last one's structure, and stops once it's predicted to gain under 8 meV more (16 in r²SCAN, after its first step), so distances may be a few hundredths of an Å off its own minimum, or still the last one's. One k-point can split bonds that should be equal, by as much as 6% for a soft centre in a narrow gap, and so a splitting of that size doesn't show a real distortion. A guest's move off its site may be false too. Orbitals are Kohn–Sham ones at the supercell's one k-point, which misses the band edges, and count from that functional's own valence-band top with no correction for the cell's charge, so they aren't transition levels. The nearest atoms needn't all be bonded.", "host_band_edges_on_r²SCAN+rVV10's_structure_with_the_mean_potentials_aligned": {"r²SCAN+rVV10": {"valence_band_top_eV": 0.0}, "HSE06": {"valence_band_top_eV": -0.29, "conduction_band_bottom_eV": 2.46}}, "host_static_permittivity_in_r²SCAN_principal_values": [7.9, 7.9, 7.9], "r²SCAN+rVV10": {"moments_and_shares": "within VASP's atomic spheres", "by_charge": {"+1": {"no_atom_moved_in_this_functional": true, "nearest_atoms_Å": {"Cd": [2.99], "Mg": [3.06, 3.07, 3.08], "Te": [3.16, 3.17, 3.17, 3.17, 3.18, 3.18]}, "largest_move_of_a_host_atom_Å": 0.26, "the_cell's_moment_μB": 0, "highest_filled_orbital": {"eV": -0.33, "percent_on_the_guest": 0}, "lowest_empty_orbital": {"eV": 2.98, "percent_on_the_guest": 0}}, "-1": {"is_settled": false, "nearest_atoms_Å": {"Te": [2.85, 3.08, 3.1, 3.12], "Cd": [2.95]}, "largest_move_of_a_host_atom_Å": 2.47, "the_cell's_moment_μB": 0, "highest_filled_orbital": {"eV": 1.6, "percent_on_the_guest": 0}, "lowest_empty_orbital": {"eV": 3.25, "percent_on_the_guest": 0}}}}, "HSE06": {"moments_and_shares": "Hirshfeld's and Voronoi's, in our DFT code", "by_charge": {"+1": {"nearest_atoms_Å": {"Cd": [3.0], "Mg": [3.05, 3.06, 3.06], "Te": [3.18, 3.18, 3.18, 3.18, 3.19, 3.19]}, "largest_move_of_a_host_atom_Å": 0.25, "the_cell's_moment_μB": 0, "highest_filled_orbital": {"eV": -0.35, "percent_on_the_guest": 0}, "lowest_empty_orbital": {"eV": 3.45, "percent_on_the_guest": 2}}, "-1": {"is_settled": false, "no_atom_moved_in_this_functional": true, "nearest_atoms_Å": {"Te": [2.85, 3.08, 3.1, 3.12], "Cd": [2.95]}, "largest_move_of_a_host_atom_Å": 2.47, "the_cell's_moment_μB": 0, "highest_filled_orbital": {"eV": 1.74, "percent_on_the_guest": 1}, "lowest_empty_orbital": {"eV": 3.7, "percent_on_the_guest": 1}}}}, "DD-RSH-CAM": {"moments_and_shares": "Hirshfeld's and Voronoi's, in our DFT code", "by_charge": {"+1": {"nearest_atoms_Å": {"Cd": [3.0], "Mg": [3.05, 3.05, 3.06], "Te": [3.18, 3.18, 3.18, 3.18, 3.19, 3.19]}, "largest_move_of_a_host_atom_Å": 0.25, "the_cell's_moment_μB": 0, "highest_filled_orbital": {"eV": -0.35, "percent_on_the_guest": 0}, "lowest_empty_orbital": {"eV": 4.08, "percent_on_the_guest": 2}}, "-1": {"is_settled": false, "nearest_atoms_Å": {"Te": [2.85, 3.1, 3.12, 3.13], "Cd": [2.94]}, "largest_move_of_a_host_atom_Å": 2.45, "the_cell's_moment_μB": 0, "highest_filled_orbital": {"eV": 1.95, "percent_on_the_guest": 1}, "lowest_empty_orbital": {"eV": 4.32, "percent_on_the_guest": 1}}}}}, "structure": {"host": {"relaxed_in": "r²SCAN+rVV10", "relaxed_by": "our DFT code", "cell": {"a": 6.458}, "sites": [["Mg", "3c", 0, 0.5, 0.5], ["Cd", "1a", 0, 0, 0], ["Te", "4e", 0.2529, 0.2529, 0.2529]], "starting_structure": "an ordered model of a disordered alloy, made by putting other elements into a structure from the Materials Project or the Crystallography Open Database and relaxing it with the learned potential PET-OMat"}, "defect_in_r²SCAN+rVV10": {"supercell_vectors_Å": [[6.458, -6.458, 6.458], [6.458, -6.458, -6.458], [6.458, 12.917, 0.0]], "the_16_nearest_atoms_from_the_guest_by_charge_Å": {"+1": [["Cd", 1.71, -1.72, -1.74], ["Mg", -1.77, 1.8, -1.74], ["Mg", -1.79, -1.73, 1.79], ["Mg", 1.75, 1.79, 1.79], ["Te", -3.16, 0.05, 0.03], ["Te", -0.05, 0.06, 3.16], ["Te", 3.17, 0.06, 0.03], ["Te", -0.02, 3.17, 0.03], ["Te", -0.07, -3.17, 0.03], ["Te", -0.05, 0.06, -3.18], ["Mg", 1.56, -4.81, 1.6], ["Mg", -1.65, -1.59, -4.8], ["Mg", 1.6, 1.65, -4.8], ["Mg", 4.83, -1.54, 1.61], ["Mg", 4.82, 1.65, -1.6], ["Cd", -4.84, -1.59, -1.6]], "-1, not settled": [["Te", -1.58, 1.72, -1.64], ["Cd", 1.77, -1.66, 1.69], ["Te", -1.41, -1.93, 1.95], ["Te", 1.98, -1.86, -1.5], ["Te", 1.96, 1.51, 1.91], ["Mg", -2.95, -0.23, -2.99], ["Mg", -2.94, 3.07, 0.32], ["Mg", 0.34, 3.1, -3.01], ["Mg", -2.89, -3.5, 0.29], ["Mg", -2.87, -0.25, 3.54], ["Mg", 0.37, -3.48, -3.01], ["Mg", 0.37, 3.03, 3.54], ["Mg", 3.57, 3.01, 0.29], ["Mg", 3.58, -0.23, -3.0], ["Mg", 0.43, -3.45, 3.48], ["Mg", 3.55, -3.41, 0.28]]}}}, "notes": {"on all the methods": ["Charges from +1 to −1 were calculated, in a supercell of 48 atoms whose images lie 11.2 Å apart. There, at one mean-value k-point, away from Γ, VASP relaxed 97 defect structures with PBEsol, and then, with r²SCAN+rVV10, the best at each charge that the defect held. A relaxation stops, often at its first step in the second functional, once it is predicted to gain under 4 meV more in the first or 8 meV in the second (16 after its first step), and that gain is counted. One that runs out of steps may have up to 50 meV left. The size correction (after Kumagai and Oba) uses a static permittivity of 7.9. Of the structures in PBEsol, 72 began from random places, at charges of +1, 0 and −1, and four of these came to no usable end. An earlier best structure at each such charge was also relaxed further in PBEsol, towards a tolerance of 0.2 meV. Where PBEsol left other forms near the best there, the lowest few were relaxed in r²SCAN+rVV10 too. Last, three in PBEsol began from the best structure of a nearby charge. That stage, with its finds carried to nearby charges, lowered the first supercell's own state by 0.10 eV at −1.", "At a charge of −1 the defect has more electrons than its kind usually holds. The extra electrons may be trapped on the host's atoms beside it, and no run shows whether they would be lower if trapped far away.", "Only its likeliest places and some random ones were calculated, so a lower one may have been missed.", "A guest that takes a host atom's site, and leaves that atom between the others, can count as this defect too, but the search often misses such forms. The values aren't compared with those of the two as separate defects, which may cost less.", "At a charge of −1 it has in effect taken one Cd's site in the first supercell, so the atom without a site is the host's.", "Only the nearest neighbours are listed, so longer bonds may be left out.", "Every value leaves out spin–orbit coupling, which in r²SCAN+rVV10 narrows the host's gap by 0.26 eV (11%).", "The host was relaxed with its symmetry kept. On a coarser k-mesh that both codes took, VASP's gap with the supercell's PAW files differs from our DFT code's in HSE06 by −0.081 eV (−3.0%), and in DD-RSH-CAM by −0.085 eV (−2.5%). The conduction-band bottom is set by our DFT code's gap, so depths below it from VASP's cells would change by as much against VASP's own.", "DD-RSH-CAM's share of exact exchange comes from the electronic permittivity in r²SCAN, and wasn't made self-consistent. Fitted to the screening in the random-phase approximation on r²SCAN's bands, its inverse range is 1.11 Å⁻¹.", "The search can still miss a lower structure. In 91 settled defects of a random sample, twelve further random starting structures at each charge that they held lowered the least energy at some Fermi level by over 0.1 eV in 11, in r²SCAN's first supercell. The median of those falls was 0.4 eV (17% of the gap), and the largest 1.9 eV. Counting unstable charges too, 27 of 424 states fell by over 0.1 eV. This record's search had one more round than was tested there, and how often that still misses a structure wasn't measured.", "At a charge of −1, the search's last stage replaced its earlier state, for a gain of under 0.5 eV. That earlier state could still be the lower in a larger supercell or a hybrid.", "To scale any error here, 0.1 eV is 3.6% of this crystal's gap in HSE06. The tests and other runs of ours that the methods' notes cite mostly used earlier builds of the programs."], "on r²SCAN+rVV10": ["Aligned by the mean electrostatic potential, HSE06's valence-band top lies 0.29 eV below r²SCAN+rVV10's, and its conduction-band bottom 0.06 eV above r²SCAN+rVV10's, whose gap is 2.40 eV with the supercell's settings. Unless it is said below, a deep level stays put while those edges move, so its depth changes by that edge's shift.", "With r²SCAN+rVV10, VASP also relaxed the states that are stable or nearly so in a larger supercell, of 96 atoms whose images lie 15.8 Å apart, and corrected them likewise. That changed their energies by 0.00 eV at +1, −0.02 eV at 0, −0.04 eV at 0 with the electron trapped and −0.05 eV at −1. The results include those changes, while the structures and the relaxation that follows a capture are the first cell's. Any other charge takes the change of the nearest one that was repeated without a trapped carrier. Counting from the valence-band top, the first cell alone gave (+1/−1) at 2.53 eV. Not all of that is settled.", "At a charge of +1, it has 1 Cd at 2.99 Å, 3 Mg at 3.07 Å and 6 Te at 3.17 Å. At a charge of −1, it has 4 Te at 2.85 to 3.12 Å and 1 Cd at 2.95 Å, and one Cd atom has moved 2.5 Å away from it.", "These energies put the crystal 1 meV per atom above its competing phases of other formulas, which is within the functional's error, so it is taken as level with them, which narrows the chemical potentials' range or fixes them. From its element at 0 K, whatever else that would form, it costs 1.20 eV less.", "The following capture's numbers are only for information, and aren't settled, since the energy of one of its two charges isn't. At a charge of 0 the defect can capture a hole from the valence-band top, which frees 2.60 eV. The atoms then move, by 6.3 amu^½ Å in mass-weighted distance, and give 0.54 eV to phonons, so the emission peaks at 2.05 eV. Of that relaxation, 0.08 eV is the correction for the cell's size, mostly for the ions' polarisation beyond it. The motion and its forces are only those within the cell. By the forces that set off that motion, the phonons' mean energy is 16 meV, and so the Huang–Rhys factor is 33. That makes the band 0.22 eV wide at half its height in the cold, and 0.40 eV at 300 K. The two states' parabolas cross 1.9 eV up, which is the classical barrier to capture without light. Any error in HSE06's gap passes into these energies. This capture is at the level (+1/0), 2.60 eV above the valence-band top and 0.16 eV below the conduction-band bottom. That isn't among the levels above, since the state at a charge of 0 misses being stable by 0.09 eV where it comes nearest. In that state the electron traps itself. 43% of its orbital is on one Cd, with 44% in all on four Te nearby. The Cd's 4 bonds to Te, of 2.75 to 2.91 Å, lengthen by between 0.09 and 0.26 Å, and its bond to Na, of 2.99 Å, hardly changes. The Cd moves 0.19 Å relative to those neighbours.", "A charge more negative than 0 would be unusual for this defect, and isn't counted. Whether a charge more negative than +1 is stable isn't known, since that turns on an energy that this method can't give.", "These numbers aren't settled, and are only for information. With the Fermi level at the valence-band top, the formation energy came out at 1.72 eV at a charge of 0 and 4.14 eV at −1. Counted from the valence-band top, the runs put the level (+1/−1) at 2.51 eV.", "With the Fermi level less than 0.87 eV above the valence-band top its energy is below zero, so it would form until it had pushed the Fermi level back.", "HSE06 often makes so wide a gap too narrow, by a few tenths of an eV or, in the widest, by over 2 eV, so levels may lie further from one edge or both than is given, and one just inside the true gap may be missed. The edges' error also passes into the formation energies of charged states, and of those with a shallow or localised carrier.", "The chemical potentials rest on energies at 0 K in r²SCAN+rVV10, by our DFT code, of the elements, the host and any competing phases, each relaxed within its symmetry and searched for lower magnetic states in small cells. Those phases were picked from lists of known and predicted crystals by earlier calculations and learned potentials' estimates, so one may have been missed. Unmeasured cells that seem to be only the host with a little of the guest weren't counted.", "The potentials depend on a compound of which our lists have no measured structure. If it isn't really so stable, the defect would usually cost less."], "on HSE06": ["Our DFT code then relaxed the perfect cell and four of the defect's structures in HSE06, on the same lattice but without dispersion forces. The perfect cell's atoms hardly moved. The valence-band top and the gap of 2.75 eV are HSE06's by our DFT code for the crystal's own cell, whose atoms were relaxed likewise, but on a k-mesh and with its symmetry kept. That hardly changed the gap.", "The study in r²SCAN has these doubts. A charge more negative than 0 would be unusual for this defect, and isn't counted. Whether a charge more negative than +1 is stable isn't known, since that turns on an energy that this method can't give. The hybrid started only from its structures, so a level beside a charge of −1 isn't settled here either.", "At each structure's end our DFT code searched for a lower electronic state, with the net spin free. The atoms were held in that search, so it can miss a state that is lower only once they have moved. For the states that count it found none more than 0.03 eV lower.", "With r²SCAN+rVV10, VASP also relaxed the states that are stable or nearly so in a larger supercell, of 96 atoms whose images lie 15.8 Å apart, and corrected them likewise. That changed their energies by 0.00 eV at +1, −0.04 eV at 0 and −0.05 eV at −1. HSE06 wasn't run in that cell, and its energies at those charges are given the same changes. Any other charge takes the change of the nearest one that was repeated without a trapped carrier. Where its own electron is spread and not trapped, that state takes the change of the one without it.", "As the Fermi level rises through the gap, the defect's charge seems to go from +1 to −1. (+1/−1) isn't settled, and came out 2.54 eV above the valence-band top and 0.21 eV below the conduction-band bottom. It takes more than one electron at once (negative U), and there the charge 0 lies 0.17 eV higher by a hydrogen-like estimate.", "Counting from the valence-band top, the study from r²SCAN+rVV10's energies, in the same gap, has (+1/−1) at 2.51 eV. Not all of that study's levels are settled.", "At a charge of +1, it has 1 Cd at 3.00 Å, 3 Mg at 3.05 Å and 6 Te at 3.18 Å. At a charge of −1, it has 4 Te at 2.85 to 3.12 Å and 1 Cd at 2.95 Å, and one Cd atom has moved 2.5 Å away from it.", "The defect's own relaxation in HSE06 gained 0.00 eV at +1, 0.01 eV at 0 and 0.00 eV at −1.", "HSE06 often makes so wide a gap too narrow, by a few tenths of an eV or, in the widest, by over 2 eV, so levels may lie further from one edge or both than is given, and one just inside the true gap may be missed."], "on DD-RSH-CAM": ["Our DFT code then relaxed the perfect cell and four of the defect's structures in DD-RSH-CAM, on the same lattice but without dispersion forces. The perfect cell's atoms moved by up to 0.01 Å, which gained 0.00 eV, and the defect's structures were given the same moves beforehand. The valence-band top and the gap of 3.36 eV are DD-RSH-CAM's by our DFT code for the crystal's own cell, whose atoms were relaxed likewise, but on a k-mesh and with its symmetry kept. That narrowed the gap by 0.01 eV. DD-RSH-CAM's share of exact exchange falls from 100% at short range to 18% at long range, which is the inverse of the crystal's electronic permittivity, and is half way between at 0.4 Å.", "The study in r²SCAN has these doubts. A charge more negative than 0 would be unusual for this defect, and isn't counted. Whether a charge more negative than +1 is stable isn't known, since that turns on an energy that this method can't give. The hybrid started only from its structures, so a level beside a charge of −1 isn't settled here either.", "At each structure's end our DFT code searched for a lower electronic state, with the net spin free. The atoms were held in that search, so it can miss a state that is lower only once they have moved. For the states that count it found none more than 0.03 eV lower.", "With r²SCAN+rVV10, VASP also relaxed the states that are stable or nearly so in a larger supercell, of 96 atoms whose images lie 15.8 Å apart, and corrected them likewise. That changed their energies by 0.00 eV at +1, −0.04 eV at 0 and −0.05 eV at −1. DD-RSH-CAM wasn't run in that cell, and its energies at those charges are given the same changes. Any other charge takes the change of the nearest one that was repeated without a trapped carrier. Where its own electron is spread and not trapped, that state takes the change of the one without it.", "As the Fermi level rises through the gap, the defect's charge seems to go from +1 to −1. (+1/−1) isn't settled, and came out 2.95 eV above the valence-band top and 0.41 eV below the conduction-band bottom. It takes more than one electron at once (negative U), and there the charge 0 lies 0.16 eV higher.", "Counting from the valence-band top, the study from r²SCAN+rVV10's energies, in HSE06's gap of 2.8 eV, has (+1/−1) at 2.51 eV. That puts (+1/−1) 0.24 eV below HSE06's conduction-band bottom. Not all of that study's levels are settled.", "At a charge of +1, it has 1 Cd at 3.00 Å, 3 Mg at 3.05 Å and 6 Te at 3.18 Å. At a charge of −1, it has 4 Te at 2.85 to 3.13 Å and 1 Cd at 2.94 Å, and one Cd atom has moved 2.5 Å away from it.", "The defect's own relaxation in DD-RSH-CAM gained 0.01 eV at +1, 0.01 eV at 0 and 0.01 eV at −1.", "The following capture's numbers are only for information, and aren't settled, since one of its two states isn't counted as stable. At a charge of −1 the defect can capture a hole from the valence-band top, which frees 2.79 eV. The atoms then rearrange, by 14.2 amu^½ Å in mass-weighted distance, and give 0.53 eV to phonons, so the emission peaks at 2.27 eV. Of that relaxation, 0.08 eV is the correction for the cell's size, mostly for the ions' polarisation beyond it. The motion and its forces are only those within the cell. An atom moves by 1.5 Å or more, even to the nearest copy of the final structure. By the forces that set off that motion, the phonons' mean energy is 20 meV, and so the Huang–Rhys factor is 26. That makes the band 0.24 eV wide at half its height in the cold, and 0.40 eV at 300 K. The two states' parabolas cross 2.4 eV up, which is the classical barrier to capture without light. Any error in DD-RSH-CAM's gap passes into these energies. This capture is at the level (0/−1), 2.79 eV above the valence-band top and 0.56 eV below the conduction-band bottom. That isn't among the levels above, since the state at a charge of 0 misses being stable by 0.16 eV where it comes nearest. In that state, with one unpaired electron and 36% of the atoms' spin on one Cd, it has 6 Te at 2.94 to 3.52 Å, 3 Mg at 3.23 to 3.28 Å and 1 Cd at 3.32 Å, and one Cd atom has moved 1.8 Å away from it. The guest has a host atom's site at a charge of −1 but not at 0, so the zero-phonon line and any relaxation energy include that rearrangement, which a capture may not bring about."]}, "run_times": ["HSE06 single point, with a search for lower states, in our DFT code (48 atoms): 327 s on 8 vCPUs (Intel Xeon).", "HSE06 relaxation, with a search for lower states, in our DFT code, 5 runs (48 to 49 atoms): 196 to 804 s each on 8 vCPUs (AMD EPYC, Intel Xeon).", "HSE06 band edges of the host in our DFT code (8 atoms): 6 s on 16 vCPUs (AMD EPYC).", "HSE06 relaxation of the host's own cell in our DFT code (8 atoms): 12 s on 8 vCPUs (Intel Xeon).", "HSE06 band edges of the host in our DFT code (8 atoms): 13 s on 8 vCPUs (Intel Xeon).", "DD-RSH-CAM single point, with a search for lower states, in our DFT code, 2 runs (48 to 49 atoms): 437 to 780 s each on 8 vCPUs (Intel Xeon).", "DD-RSH-CAM relaxation, with a search for lower states, in our DFT code, 6 runs (48 to 49 atoms): 326 to 561 s each on 8 vCPUs (AMD EPYC, Intel Xeon).", "DD-RSH-CAM band edges of the host in our DFT code (8 atoms): 9 s on 16 vCPUs (AMD EPYC).", "DD-RSH-CAM relaxation of the host's own cell in our DFT code (8 atoms): 51 s on 8 vCPUs (Intel Xeon).", "DD-RSH-CAM band edges of the host in our DFT code (8 atoms): 52 s on 8 vCPUs (Intel Xeon).", "HSE06 single point of a reference in our DFT code (1 atoms): 14 s on 8 vCPUs (AMD EPYC).", "r²SCAN+rVV10 single point, with a search for lower states, in our DFT code, 3 runs (48 to 49 atoms): 44 to 169 s each on 8 vCPUs (AMD EPYC, Intel Xeon).", "r²SCAN+rVV10 single point of a reference in our DFT code (1 atoms): 3 s on 8 vCPUs (AMD EPYC).", "G₀W₀ of the host in our DFT code (8 atoms): 9 s on 16 vCPUs (AMD EPYC).", "G₀W₀ of a doped supercell in our DFT code, 2 runs (49 atoms): 193 to 337 s each on 16 vCPUs (Intel Xeon)."]}